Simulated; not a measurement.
{"formula": "RbIn5I6", "space_group": "C2/m", "property": "electric field gradients and quadrupole couplings", "method": {"name": "r²SCAN+rVV10", "program": "dft", "known_error": "In our tests on 74 crystals, 83 quadrupole couplings of various elements lay typically 10% from the measured ones, and within 25% four times in five, though small ones can be far off."}, "notes": ["The gradients are for atoms at rest. Vzz is the tensor's principal value of largest size. A coupling is the size of eQVzz/h, for the isotope's tabulated quadrupole moment Q (Stone, IAEA, INDC(NDS)-0833, 2021). A site's number counts its element's sites in the structure's order.", "Spin–orbit coupling is left out, which can move the gradients at and beside In and I. In our tests it moved some heavy elements' by next to nothing, and Bi's in Bi₂Se₃ by over half.", "The remaining notes are on the crystal's structure and ground state.", "The gap of a halide in r²SCAN+rVV10 is typically 25 to 35% too narrow, by our tests."], "values": {"sites": {"Rb": {"Vzz_1e21_V_per_m2": -0.58, "asymmetry": 0.35, "isotope": "87Rb", "quadrupole_coupling_size_MHz": 1.87, "highest_NQR_line_MHz": 0.955}, "In1": {"Vzz_1e21_V_per_m2": 0.45, "asymmetry": 0.68, "isotope": "115In", "quadrupole_coupling_size_MHz": 8.42, "highest_NQR_line_MHz": 1.35}, "In2": {"Vzz_1e21_V_per_m2": 0.59, "asymmetry": 0.53, "isotope": "115In", "quadrupole_coupling_size_MHz": 11.1, "highest_NQR_line_MHz": 1.8}, "In3": {"Vzz_1e21_V_per_m2": -0.37, "asymmetry": 0.39, "isotope": "115In", "quadrupole_coupling_size_MHz": 6.83, "highest_NQR_line_MHz": 1.12}, "I1": {"Vzz_1e21_V_per_m2": -5.87, "asymmetry": 0.12, "Vzz_axis": "along its bonds to In and Rb", "isotope": "127I", "quadrupole_coupling_size_MHz": 97.6, "highest_NQR_line_MHz": 29.2}, "I2": {"Vzz_1e21_V_per_m2": -5.03, "asymmetry": 0.16, "Vzz_axis": "along its bonds to In and Rb", "isotope": "127I", "quadrupole_coupling_size_MHz": 83.7, "highest_NQR_line_MHz": 25.0}}}, "structure": {"cell": {"a": 8.553, "b": 14.673, "c": 8.529, "beta": 109.16}, "sites": [["Rb", "2a", 0, 0, 0], ["In", "2d", 0, 0.5, 0.5], ["In", "4g", 0, 0.3315, 0], ["In", "4h", 0, 0.1619, 0.5], ["I", "4i", 0.2641, 0, 0.7547], ["I", "8j", 0.2412, 0.3286, 0.7413]], "relaxed_in": "r²SCAN+rVV10", "starting_structure": "a calculated one from the Alexandria database"}, "ground_state": {"method": "r²SCAN+rVV10", "program": "dft", "energy_above_hull_meV_per_atom": 59, "magnetic_order": "none"}, "notes_on_the_results": {"notes": ["By Löwdin's projections, I1's p orbital along the axis of Vzz holds 1.81 electrons, and the two across it 1.74 each on average; I2's p orbital along the axis of Vzz holds 1.81 electrons, and the two across it 1.74 each on average. These counts move charge from anions to cations, so they compare only between sites with like neighbours, and to about 0.03 electron. In our tests an imbalance of under 0.2 electron followed the gradient poorly."]}, "run_times": {"this_property": ["r²SCAN+rVV10 single point with electric field gradients (12 atoms, 84 k-points): 13 s on 16 vCPUs (Intel Xeon).", "r²SCAN+rVV10 single point (12 atoms, 84 k-points): 31 s on 16 vCPUs (Intel Xeon).", "Together these used 12 vCPU-minutes."]}}